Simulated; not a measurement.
{"film": "Cu", "face": "Cu(111)", "precursor": "Cu(hfac)2", "co_reactants": ["H2O2"], "abbreviations": {"Hhfac": "hexafluoroacetylacetone (enol), C5H2O2F6", "hfac": "hexafluoroacetylacetonate, C5HO2F6"}, "about": "A calculated cycle of thermal atomic layer deposition (ALD), in growth on one face of the film itself, so it says nothing of nucleation on another material. Its values are calculated, and use a measurement only where they say so. The precursor and the process may never have been tried, and volatility wasn't calculated. * marks an adsorbed species, (g) a gas and (s) a solid. Formulas show which atoms are joined, and no multiple bonds.", "caveat": "In rev-vdW-DF2's tests of this slab with Cl, CO and an adatom, a finer k-mesh than the energies' moved an energy of adsorption by up to 0.02 eV (1.4%), a wider cell (where the site was the same) by 0.03 eV (2.2%), and more held layers by 0.04 eV (3.0%), where the percentages are of those energies' mean size.", "series": ["Thermal ALD on Cu(111) with H2O2, in which the metal's precursor changes", "Thermal ALD on Cu(111) from Cu(hfac)2, in which the co-reactant changes", "Thermal ALD from Cu(hfac)2 and H2O2, in which the film or its face changes"], "conditions": "Cu(hfac)2 at 10 Pa for 2 s, then H2O2 at 100 Pa for 10 s, each followed by 5 s in vacuum.", "method": {"slab": "The slab was cut from the crystal at rev-vdW-DF2's lattice (a = 3.608 Å), and is 6.2 Å thick, with its lowest 50% of atoms held.", "dft": "Plane-wave PAW DFT in our DFT code. Each adsorbed fragment and each step was calculated alone on a slab about 11 to 14 Å wide. Learned potentials proposed poses and paths, and rev-vdW-DF2 gave the structures and the adsorbates' harmonic vibrations. r²SCAN+rVV10, optB88-vdW and RPBE are single points on those. optB88-vdW is close kin to rev-vdW-DF2, so their agreement shows little. RPBE has no dispersion, and can leave a molecule unbound on those structures, which acts as a false barrier to its landing, so its kinetics means little for bulky precursors.", "network": "The steps were listed by rule: the loss of each ligand, the scissions of small fragments, chosen transfers of H and of ligands, and the ways to volatile products. A step outside that list may be faster. A metal complex or silane that any of our cycles doses is taken only in the pose in which it lands, even where a step makes it on the face. Some have a form that is lower by 0.2 to about 2 eV, so such a step can be far too slow. A larger ligand breaks down only by the one or two routes that a rough search with the learned potential PET-MAD found easiest, and takes H in one order. That choice matters: for one Ru precursor, adding other cycles' carbon fragments cut the growth 7 to 600 times, and the precursor's own deposition thousands of times.", "rates": "Harmonic transition-state theory, on the adsorbates' own modes less a saddle's lowest, with those under 50 cm⁻¹ raised to that, and ideal gases with their full entropy. There's no tunnelling, and equivalent paths count once. Diffusion and a molecule's landing in its adsorbed state are assumed to have no barrier. An atom joins or leaves a solid, with no barrier, as a bare adatom. On a flat face a lone one usually lies well above the solid, so the last ligand may leave more easily at a real step or island. A metal atom can also do so with one of the face's O, as at a kink, and in a further run with one halogen. Either can give etching, which may or may not be real. Where DFT's layers of a compound film's own elements, or of Al or Zn, gather into islands, atoms also pass straight between those and the solids, which can speed etching as well as growth, though a step's values are a lone adatom's. Other atoms first have to leave theirs.", "simulation": "Our own mean-field rate equations, with 15 sites a nm² and nothing fitted to measurements, ran from the clean face for up to 100 cycles. Residues can go on building up for thousands, so even a growth that isn't marked as still changing may later fall, or stop. By-products never return, one with a metal, Si or B but no C or H leaves no faster than its vapour pressure in that functional allows (where it isn't also a reactant, and the calculated solids and 100 Pa of O2 can make it up; RPBE's is often many powers of ten above the others', and can give false etching), and the face keeps its structure. In a cycle, residues stay on top and block the face, and a solid that their chemical potentials favour is only noted. The precursor was also run by itself, on the steps that all its cycles on this face share, and once more with its metal's carbides, nitrides, oxides and phosphides free to grow and one atomic layer of the film within reach. Any carbon of its own can also become graphite, with no barrier, in a third such run, and in no other. In those three its own O, and its N except on a nitride, are crowded as its other fragments are. No other solid has a surface of its own, so the model can miss the growth of an oxide that ends a real window. The cycles ended sooner only where they repeated exactly, or were very slow to integrate. Any others are marked as still changing if their deposit varied by over 5% plus 0.005 atoms a nm² in the last 30, unless they swing. A swing's mean can depend on the time steps. Bare foreign adatoms that are under 1e-20 a site name no solid, unless the face also holds islands of them, or bare carbon chains.", "crowding": "A fragment's binding weakens as in DFT's layers of it, or of one with the same two or more atoms other than H, and steeply beyond the densest, which a small cell can make too sharp for a large ligand. Any other, and NH3, is raised by the layer's spreading pressure times its van der Waals footprint, and if it's volatile by at most its binding. Any attraction in DFT's layers is left out, unless single atoms gather into islands. A gas with a calculated vapour pressure counts as volatile above 1e-4 Pa, a sharp switch that can itself start or stop the growth. Only this cycle's own layers lend their curves, so another cycle on this face may crowd the same fragment differently. A molecule that may lie on top of the layer takes almost no room, so one that evaporates slowly can pile up past a layer. A metal complex's saddle is raised as its reactants are, and any other by the mean of its two sides. There are no hydrogen bonds between unlike species, so NH3 and H2O are hindered too much. In 5678 of our rev-vdW-DF2 calculations of a fragment or a saddle in a layer of another, made after this rule was chosen, the mean rise was 0.52 eV, and 0.80 eV by this rule, whose mean error was 0.50 eV (77% of the rises' mean size). 40% of those layers were of O, CO, Cl or F, and 75% on pure metals. A full layer can jam, since a step's products need their whole size in it, which can give a false lack of growth. Growth can be very sensitive to those sizes: making one residue 7% smaller cut one cycle's a hundredfold, and giving fragments that differ only in H their own sizes, in place of one, moved some onsets by over 200 K, in several functionals alike. The model also assumes that H crowds only H, that bare metal atoms crowd only each other, that a co-reactant's own O, N, halogen, Si, B, Al or Zn species crowd only each other (but for O beside a halide or oxide precursor), and that all the rest crowd each other. In DFT's layers those groups do crowd each other. The assumption stands in for a real layer's defects and for reactions on top of it, so the groups' amounts can add up to more than a real face holds. One further run has a single group. Where a layer was calculated in two cells, and its lone fragment binds more strongly in the wider one than in the narrower, that gain is left out, as is any smaller repulsion."}, "checks_against_measurements": ["This model missed our pass mark against published processes (70% of each outcome right, and temperatures within 50 K, better than guessing their median and 75% in order). So did an earlier version, whose cases guided its changes. It ran at its own doses, on flat faces, and is fitted to no case, but wasn't built blind to any. Growth counted, self-limited or not, at any temperature that the paper tried, unless one foreign solid stayed favoured. The figures are rev-vdW-DF2's. Its new cases are too few for a pass. Of 6 processes that grew the metal, it grew it in 3, but all of those are just old cases with one more dose. In 6 that grew an oxide or a nitride, it grew no metal, but nothing else either. For 7 precursors, its temperatures of decomposition were a mean 219 K from the published ones (42% of the absolute temperature; +162 K with its sign), or 120 K (23%; +40 K) if their carbon can become graphite, against 85 K for guessing their median. Many of the published ones are only upper bounds, and one is disputed. On the old cases, which are no test of the changes, it grew the metal in 19 of the 24 that did (RPBE in 4, and rev-vdW-DF2 in 2 if every adsorbate crowds every other), and wrongly in 3 of the 11 that didn't. It was off by 78 K (16%; +58 K) in 18 lowest reported temperatures of growth, against 47 K for guessing, and by 267 K (50%; +255 K) in 8 of decomposition, or 126 K (24%; +37 K) with graphite, against 86 K. Temperatures outside 50 to 650 °C count as those ends, and without graphite 9 of the 15 precursors didn't decompose below 650 °C. Most of the processes that grew the metal burn the ligands of Ru, Rh or Ir, and none confirms the model's growth from a chloride, or of a silicide or an aluminide.", "The model also missed our pass mark on published processes for Co, Cu, Ni, Pt, W and four nitrides, with no silicide or aluminide among them. They were listed beforehand, but the model was then changed after runs on closely related cycles, and a few weren't calculated. In rev-vdW-DF2 it grew the metal in 13 of 15 that did (7 if every adsorbate crowds every other, and 4 in RPBE), though two of those were only a Cu precursor's own decomposition. The count stayed at 13 until more of nitrogen's steps were added, which made it 14, but that came after these results had been seen, so the gain is no test. It grew the metal in just 2 of 12 more that had been set aside as poorer tests. It grew a conducting nitride in 2 of 10 that did, and only from 450 °C. Of 28 that gave an oxide, another nitride or nothing, it wrongly grew the conductor in 11 (4 with that crowding), and nothing in 14. With O₂ or O₃ as the only co-reactant, all 12 processes of Co, Cu, Ni and W really gave oxides, but it gave the metal in 7. It was off by a mean 122 K (23% of the absolute temperature; +89 K with its sign) in 11 lowest reported temperatures of growth, most of all on the nitrides, against 79 K for guessing their median. In 11 temperatures of decomposition, many only bounds and none on Cu or Ni, it was off by 264 K (51%; +264 K), or 135 K (26%; +84 K) with graphite, against 66 K. Those figures count as 650 °C the 2 that didn't grow below that, and the 7 that didn't decompose (1 with graphite).", "Against the tabulated enthalpies of 26 whole reactions of 12 precursors (halides, carbonyls and RuO₄), for each molecule of precursor, the mean absolute error was 1.57 eV (47% of the mean size) in rev-vdW-DF2, 1.59 (47%) in r²SCAN+rVV10, 1.94 (57%) in optB88-vdW and 1.76 (52%) in RPBE. Every one was too far uphill in every method, so the methods' spread doesn't show this error. VASP repeated three of them in all but RPBE, and was a further 0.05 to 0.36 eV uphill (2% to 13% of the error). In rev-vdW-DF2, 93 differences between them of over 0.3 eV (5.1 on average) were 15% off, and 95% had the right sign. So rev-vdW-DF2 missed our pass mark (0.5 eV and 15%). For 3 that burn two precursors' ligands, the mean absolute error was 5.53 eV (8.9% of the mean size) in rev-vdW-DF2, 4.46 (7.1%) in r²SCAN+rVV10, 5.67 (9.1%) in optB88-vdW and 4.88 (7.8%) in RPBE. So rev-vdW-DF2 missed our pass mark (the same).", "Against 15 barriers of small molecules on Ru, Rh, Ir and NiAl, derived from measurements (three are those of functionals that match molecular beams, one of them RPBE), the mean absolute error was 0.41 eV (46% of the mean size) in rev-vdW-DF2, 0.50 (55%) in r²SCAN+rVV10, 0.35 (39%) in optB88-vdW and 0.16 (18%) in RPBE. On average rev-vdW-DF2 put the 7 from the gas 0.56 eV (77%) too low, the 5 splittings on the surface 0.29 eV (31%) too low and the 3 recombinations 0.28 eV (22%) too high. In rev-vdW-DF2, 29 differences between them of over 0.2 eV (0.87 on average) were 58% off, and 86% had the right sign. So rev-vdW-DF2 missed our pass mark (0.2 eV and 25%, with differences under 50% off and 85% right in sign). RPBE met it. Trends between faces are barely tested. No measured case had a halogen, a precursor or a large ligand, or was on Mo or a silicide.", "Against 9 binding energies of H, O and small molecules on Ru, Rh and Ir, derived from measurements, the mean absolute error was 0.33 eV (29% of the mean size) in rev-vdW-DF2, 0.49 (43%) in r²SCAN+rVV10, 0.33 (29%) in optB88-vdW and 0.29 (25%) in RPBE. In rev-vdW-DF2, all of them were too strong. RPBE's error is mostly that of NH₃ and two alkanes, which it binds too weakly or not at all. In rev-vdW-DF2, 7 differences between them of over 0.2 eV (0.61 on average) were 25% off, and 100% had the right sign. So rev-vdW-DF2 missed our pass mark (0.2 eV and 25%, with differences under 50% off and 85% right in sign). Trends between faces are barely tested. No measured case had a halogen, a precursor or a large ligand, or was on Mo or a compound."], "this_network": {"fragments": 113, "steps": {"with a saddle": 180, "with an estimated top": 2, "dropped, since a fragment of theirs falls apart by itself": 1}, "layers": 12}, "how_steps_are_given": "Each functional's list is the reaction energy and the barrier (electronic, in eV), and log10 of the rate constant per second at 200, 300 and 400 °C. All are for the bare face, and count from reactants that lie apart, so crowding changes them. A rate is the constant times each reactant's coverage, and a landing's is for one site at its dose's pressure. The bonds and the prefactor are rev-vdW-DF2's, and the prefactor goes with the electronic barrier at 300 °C. The lists of fastest steps rank only scissions, chosen transfers and desorption, and not additions or most other reverse steps, which may be faster.", "cycle": {"simulation": "rev-vdW-DF2's at 325 °C", "outcome": "self-limited growth", "its last cycle's balance for each Cu atom, to two figures, without traces but with side reactions, which an endless supply of gas can make huge": "Cu(hfac)2(g) + 11 H2O2(g) → Cu(s) + 9.5 CO2(g) + 0.45 CO(g) + 0.093 O2(g) + 5.6 H2O(g) + 12 HF(g)", "route": "One closed route along that cycle's net flows, for one unit of Cu. Others run beside it, so its net reaction needn't be the balance.", "net": {"reaction": "Cu(hfac)2(g) + 11 H2O2(g) → Cu(s) + 10 CO2(g) + 6 H2O(g) + 12 HF(g)", "electronic energy, and free energy at 200, 300 and 400 °C with each gas at 1 bar, in eV": {"rev-vdW-DF2": [-38.56, -50.04, -52.27, -54.49], "r²SCAN+rVV10": [-38.6, -50.08, -52.31, -54.53], "optB88-vdW": [-38.57, -50.05, -52.28, -54.5], "RPBE": [-41.87, -53.35, -55.58, -57.8]}, "agreement": "The functionals agree on the sign at 300 °C, where they differ by up to 3.31 eV, or 6% of its mean size.", "by_other_methods": {"about": "Enthalpy at 298 K, partly from measurement. The gases and the solid's free atoms are in each method, in Gaussians, with rev-vdW-DF2's vibrations. The atoms condense by their elements' measured enthalpies of sublimation (CRC Handbook, 2000), and a compound forms from its elements in rev-vdW-DF2. It has no spin–orbit coupling, whose lowering of a heavy atom would put deposition further downhill. No rate or simulation uses it. Against the tabulated enthalpies of 12 reductions of gaseous halides and oxides by H₂, the mean absolute error was 0.46 eV (20% of the mean size) in ωB97M-V, 0.55 (23%) in ωB97M(2) and 0.35 (15%) in CCSD(T). So ωB97M-V missed our pass mark (0.5 eV and 15%). On the 26 reactions by which the slabs' methods were checked, the mean absolute error was 0.72 eV (21% of the mean size) in ωB97M-V, 0.85 (25%) in ωB97M(2) and 0.32 (9.4%) in CCSD(T). On the 3 that burn ligands, the mean absolute error was 1.68 eV (2.7% of the mean size) in ωB97M-V, 1.68 (2.7%) in ωB97M(2) and 0.32 (2.1%) in CCSD(T) (on the 1 that gave a value). No scored case had Rh or Ir.", "enthalpy_at_25_°C_eV": {"ωB97M-V": -40.28, "ωB97M(2)": -41.83}}}, "doses": [{"dose": "Cu(hfac)2", "sum": "Cu(hfac)2(g) + 4 O* → Cu(s) + 2 CF3C(O)CCO* + 2 CO2(g) + 2 HF(g) + 4 F*", "steps": [{"step": "Cu(hfac)2(g) → Cu(hfac)2*", "rev-vdW-DF2": [-1.65, 0.0, 3.6, 3.5, 3.5], "r²SCAN+rVV10": [-2.08, 0.0, 3.6, 3.5, 3.5], "optB88-vdW": [-2.04, 0.0, 3.6, 3.5, 3.5], "RPBE": [0.42, 0.42, -5.9, -4.9, -4.2]}, {"step": "Cu(hfac)2* → Cu(hfac)* + hfac*", "rev-vdW-DF2": [0.04, 0.1, 11.5, 11.7, 11.9], "r²SCAN+rVV10": [-0.01, 0.11, 11.4, 11.6, 11.8], "optB88-vdW": [0.16, 0.16, 11.6, 11.8, 11.9], "RPBE": [-0.17, 0.04, 12.1, 12.2, 12.3], "bonds_at_the_saddle": "Cu–O 2.46 Å", "log10_prefactor": 12.6}, {"step": "Cu(hfac)* → Cu* + hfac*", "rev-vdW-DF2": [0.62, 0.69, 5.7, 7.0, 7.9], "r²SCAN+rVV10": [0.56, 0.67, 5.9, 7.1, 8.0], "optB88-vdW": [0.59, 0.63, 6.4, 7.5, 8.3], "RPBE": [1.07, 1.07, 1.6, 3.6, 5.0], "bonds_at_the_saddle": "Cu–O 3.89 Å", "log10_prefactor": 13.0}, {"step": "Cu* → Cu(s)", "reaction_energy_eV": {"rev-vdW-DF2": -0.81, "r²SCAN+rVV10": -0.97, "optB88-vdW": -0.76, "RPBE": -0.7}}, {"step": "hfac* + O* → CF3C(O)CC(CF3)O* + OH*", "times": "2", "rev-vdW-DF2": [-0.19, 0.71, 6.3, 7.3, 8.1], "r²SCAN+rVV10": [-0.28, 0.77, 5.6, 6.7, 7.6], "optB88-vdW": [-0.12, 0.77, 5.6, 6.8, 7.6], "RPBE": [0.05, 0.87, 4.5, 5.9, 6.8], "bonds_at_the_saddle": "C–H 1.35 Å, H–O 1.30 Å", "log10_prefactor": 13.5}, {"step": "CF3C(O)CC(CF3)O* → CF2C(O)CC(CF3)O* + F*", "times": "2", "rev-vdW-DF2": [0.59, 0.94, 3.6, 5.3, 6.5], "r²SCAN+rVV10": [0.36, 0.93, 3.6, 5.3, 6.5], "optB88-vdW": [0.58, 0.91, 3.9, 5.5, 6.7], "RPBE": [0.94, 1.16, 1.2, 3.3, 4.8], "bonds_at_the_saddle": "C–F 1.98 Å", "log10_prefactor": 13.5}, {"step": "CF2C(O)CC(CF3)O* + O* → CF3C(O)CC(O)CF2O*", "times": "2", "rev-vdW-DF2": [-1.18, 0.25, 9.9, 10.4, 10.7], "r²SCAN+rVV10": [-1.17, 0.42, 8.1, 8.9, 9.4], "optB88-vdW": [-1.2, 0.21, 10.3, 10.7, 11.0], "RPBE": [-1.24, 0.18, 10.6, 11.0, 11.3], "bonds_at_the_saddle": "C–O 2.35 Å", "log10_prefactor": 12.6}, {"step": "CF3C(O)CC(O)CF2O* → CF3C(O)CC(O)CFO* + F*", "times": "2", "rev-vdW-DF2": [-0.41, 0.25, 10.3, 10.7, 11.0], "r²SCAN+rVV10": [-0.44, 0.23, 10.5, 10.9, 11.2], "optB88-vdW": [-0.45, 0.24, 10.4, 10.8, 11.1], "RPBE": [-0.57, 0.4, 8.7, 9.4, 9.9], "bonds_at_the_saddle": "C–F 1.66 Å", "log10_prefactor": 12.9}, {"step": "CF3C(O)CC(O)CFO* + O* → CF3C(O)CC(O)CF(O)O*", "times": "2", "rev-vdW-DF2": [0.27, 0.63, 5.7, 6.8, 7.6], "r²SCAN+rVV10": [0.13, 0.69, 5.0, 6.3, 7.1], "optB88-vdW": [0.31, 0.63, 5.7, 6.8, 7.6], "RPBE": [0.66, 0.75, 4.4, 5.7, 6.7], "bonds_at_the_saddle": "C–O 1.79 Å", "log10_prefactor": 12.3}, {"step": "CF3C(O)CC(O)CF(O)O* → CF3C(O)CCO* + OCFO*", "times": "2", "rev-vdW-DF2": [-1.28, 0.5, 8.4, 9.3, 9.9], "r²SCAN+rVV10": [-1.02, 0.68, 6.4, 7.7, 8.5], "optB88-vdW": [-1.33, 0.48, 8.6, 9.5, 10.1], "RPBE": [-2.13, 0.33, 10.2, 10.8, 11.2], "bonds_at_the_saddle": "C–C 1.93 Å", "log10_prefactor": 13.6}, {"step": "OCFO* → CO2* + F*", "times": "2", "rev-vdW-DF2": [-0.13, 0.54, 8.1, 9.1, 9.8], "r²SCAN+rVV10": [-0.1, 0.59, 7.6, 8.7, 9.5], "optB88-vdW": [-0.19, 0.51, 8.5, 9.4, 10.1], "RPBE": [-0.41, 0.51, 8.5, 9.4, 10.0], "bonds_at_the_saddle": "C–F 1.62 Å", "log10_prefactor": 13.9}, {"step": "CO2* → CO2(g)", "times": "2", "rev-vdW-DF2": [0.14, 0.14, 12.6, 12.7, 12.8], "r²SCAN+rVV10": [0.21, 0.21, 11.9, 12.1, 12.2], "optB88-vdW": [0.19, 0.19, 12.1, 12.3, 12.4], "RPBE": [-0.08, 0.0, 13.0, 13.1, 13.1], "log10_prefactor": 14.0}, {"step": "OH* + F* → HF* + O*", "times": "2", "rev-vdW-DF2": [0.8, 0.8, 6.6, 8.1, 9.0], "r²SCAN+rVV10": [1.12, 1.12, 3.2, 5.3, 6.8], "optB88-vdW": [0.83, 0.83, 6.3, 7.9, 8.8], "RPBE": [0.46, 0.47, 8.9, 9.6, 10.1], "bonds_at_the_saddle": "F–H 1.16 Å, H–O 1.22 Å", "log10_prefactor": 15.1}, {"step": "HF* → HF(g)", "times": "2", "rev-vdW-DF2": [0.15, 0.15, 11.9, 12.1, 12.2], "r²SCAN+rVV10": [0.2, 0.2, 11.4, 11.6, 11.8], "optB88-vdW": [0.17, 0.17, 11.7, 11.9, 12.0], "RPBE": [0.02, 0.02, 13.0, 13.1, 13.1], "log10_prefactor": 13.4}]}, {"dose": "H2O2", "sum": "2 CF3C(O)CCO* + 11 H2O2(g) + 4 F* → 8 CO2(g) + 6 H2O(g) + 10 HF(g) + 4 O*", "steps": [{"step": "H2O2(g) → H2O2*", "times": "11", "rev-vdW-DF2": [-0.38, 0.0, 5.1, 5.1, 5.1], "r²SCAN+rVV10": [-0.54, 0.0, 5.1, 5.1, 5.1], "optB88-vdW": [-0.42, 0.0, 5.1, 5.1, 5.1], "RPBE": [0.07, 0.07, 1.9, 2.2, 2.5]}, {"step": "H2O2* → 2 OH*", "times": "11", "rev-vdW-DF2": [-3.24, 0.08, 11.9, 12.0, 12.1], "r²SCAN+rVV10": [-3.82, 0.05, 12.1, 12.2, 12.3], "optB88-vdW": [-3.26, 0.07, 11.9, 12.0, 12.1], "RPBE": [-2.69, 0.2, 10.6, 10.9, 11.2], "bonds_at_the_saddle": "O–O 1.53 Å", "log10_prefactor": 12.7}, {"step": "2 OH* → H2O* + O*", "times": "6", "rev-vdW-DF2": [0.55, 0.55, 8.4, 9.3, 9.9], "r²SCAN+rVV10": [0.78, 0.78, 5.9, 7.5, 8.5], "optB88-vdW": [0.56, 0.56, 8.3, 9.3, 9.8], "RPBE": [0.26, 0.34, 10.2, 10.7, 11.0], "bonds_at_the_saddle": "O–H 1.38 Å, H–O 1.11 Å", "log10_prefactor": 14.2}, {"step": "H2O* → H2O(g)", "times": "6", "rev-vdW-DF2": [0.31, 0.31, 11.7, 12.1, 12.3], "r²SCAN+rVV10": [0.44, 0.44, 10.2, 10.8, 11.3], "optB88-vdW": [0.32, 0.32, 11.5, 11.9, 12.2], "RPBE": [-0.04, 0.0, 13.0, 13.1, 13.1], "log10_prefactor": 14.8}, {"step": "CF3C(O)CCO* + O* → CF3C(O)CC(O)O*", "times": "2", "rev-vdW-DF2": [-0.22, 0.32, 8.9, 9.4, 9.8], "r²SCAN+rVV10": [-0.28, 0.38, 8.2, 8.9, 9.4], "optB88-vdW": [-0.17, 0.34, 8.7, 9.3, 9.7], "RPBE": [0.05, 0.45, 7.5, 8.3, 8.9], "bonds_at_the_saddle": "C–O 2.00 Å", "log10_prefactor": 12.3}, {"step": "CF3C(O)CC(O)O* → CF2C(O)CC(O)O* + F*", "times": "2", "rev-vdW-DF2": [0.66, 4.4, 6.0, 7.0], "r²SCAN+rVV10": [0.55, 0.81, 4.7, 6.2, 7.2], "optB88-vdW": [0.64, 0.81, 4.8, 6.3, 7.3], "RPBE": [0.8, 1.04, 2.3, 4.2, 5.5], "bonds_at_the_saddle": "C–F 2.01 Å", "log10_prefactor": 13.4}, {"step": "CF2C(O)CC(O)O* + O* → OC(O)CC(O)CF2O*", "times": "2", "rev-vdW-DF2": [-1.15, 0.19, 10.3, 10.7, 10.9], "r²SCAN+rVV10": [-1.24, 0.23, 9.9, 10.3, 10.6], "optB88-vdW": [-1.13, 0.16, 10.6, 10.9, 11.1], "RPBE": [-0.99, 0.3, 9.1, 9.7, 10.1], "bonds_at_the_saddle": "C–O 2.36 Å", "log10_prefactor": 12.3}, {"step": "OC(O)CC(O)CF2O* → OC(O)CC(O)CFO* + F*", "times": "2", "rev-vdW-DF2": [-0.55, 0.12, 11.5, 11.7, 11.8], "r²SCAN+rVV10": [-0.43, 0.14, 11.2, 11.5, 11.7], "optB88-vdW": [-0.63, 0.09, 11.7, 11.9, 12.0], "RPBE": [-1.02, 0.16, 11.0, 11.3, 11.5], "bonds_at_the_saddle": "C–F 1.60 Å", "log10_prefactor": 12.7}, {"step": "OC(O)CC(O)CFO* → OC(O)CC(O)CO* + F*", "times": "2", "rev-vdW-DF2": [0.56, 1.4, 3.5, 5.1], "r²SCAN+rVV10": [0.39, 1.26, 1.0, 3.2, 4.8], "optB88-vdW": [0.53, 1.19, 1.7, 3.8, 5.3], "RPBE": [0.75, 1.4, -0.5, 2.0, 3.8], "bonds_at_the_saddle": "C–F 1.68 Å", "log10_prefactor": 14.3}, {"step": "OH* + F* → HF* + O*", "times": "10", "values": "as above"}, {"step": "OC(O)CC(O)CO* + O* → OC(O)C(O)CC(O)O*", "times": "2", "rev-vdW-DF2": [-0.91, 0.42, 7.7, 8.5, 9.1], "r²SCAN+rVV10": [-1.04, 0.36, 8.3, 9.0, 9.5], "optB88-vdW": [-0.87, 0.4, 8.0, 8.7, 9.2], "RPBE": [-0.66, 0.72, 4.5, 5.9, 6.8], "bonds_at_the_saddle": "C–O 2.28 Å", "log10_prefactor": 12.2}, {"step": "OC(O)C(O)CC(O)O* → CC(O)C(O)O* + CO2*", "times": "2", "rev-vdW-DF2": [0.2, 0.71, 6.2, 7.5, 8.5], "r²SCAN+rVV10": [0.5, 0.86, 4.6, 6.2, 7.3], "optB88-vdW": [0.16, 0.69, 6.4, 7.7, 8.6], "RPBE": [-0.57, 0.5, 8.5, 9.4, 10.0], "bonds_at_the_saddle": "C–C 2.07 Å", "log10_prefactor": 13.8}, {"step": "CC(O)C(O)O* → CCO* + CO2*", "times": "2", "rev-vdW-DF2": [-1.55, 0.09, 12.7, 12.8, 13.0], "r²SCAN+rVV10": [-1.41, 0.11, 12.4, 12.6, 12.8], "optB88-vdW": [-1.6, 0.09, 12.7, 12.8, 12.9], "RPBE": [-2.22, 0.06, 13.0, 13.1, 13.1], "bonds_at_the_saddle": "C–C 1.80 Å", "log10_prefactor": 13.6}, {"step": "CCO* + O* → CC(O)O*", "times": "2", "rev-vdW-DF2": [0.86, 1.18, 0.2, 2.4, 3.9], "r²SCAN+rVV10": [1.08, 1.3, -1.1, 1.3, 3.0], "optB88-vdW": [0.9, 1.21, -0.1, 2.1, 3.6], "RPBE": [0.78, 1.28, -0.9, 1.5, 3.1], "bonds_at_the_saddle": "C–O 1.79 Å", "log10_prefactor": 12.8}, {"step": "CC(O)O* → CO2* + C*", "times": "2", "rev-vdW-DF2": [0.43, 0.76, 5.6, 7.0, 8.0], "r²SCAN+rVV10": [0.47, 0.78, 5.4, 6.9, 7.9], "optB88-vdW": [0.41, 0.75, 5.7, 7.1, 8.1], "RPBE": [0.1, 0.69, 6.3, 7.6, 8.5], "bonds_at_the_saddle": "C–C 2.13 Å", "log10_prefactor": 13.7}, {"step": "HF* → HF(g)", "times": "10", "values": "as above"}, {"step": "C* + O* → CO*", "times": "2", "rev-vdW-DF2": [-2.74, 0.99, 3.0, 4.8, 6.1], "r²SCAN+rVV10": [-2.49, 1.15, 1.2, 3.3, 4.8], "optB88-vdW": [-2.74, 0.99, 3.0, 4.8, 6.1], "RPBE": [-3.07, 0.97, 3.2, 5.0, 6.2], "bonds_at_the_saddle": "C–O 2.02 Å", "log10_prefactor": 13.5}, {"step": "CO* + O* → CO2*", "times": "2", "rev-vdW-DF2": [-0.66, 0.68, 6.0, 7.2, 8.1], "r²SCAN+rVV10": [-0.32, 0.81, 4.6, 6.1, 7.1], "optB88-vdW": [-0.69, 0.65, 6.3, 7.5, 8.3], "RPBE": [-1.24, 0.62, 6.6, 7.7, 8.6], "bonds_at_the_saddle": "C–O 1.73 Å", "log10_prefactor": 13.2}, {"step": "CO2* → CO2(g)", "times": "8", "values": "as above"}]}]}, "competing_reactions": {"fastest_steps_of_each_reactant_and_ligand": {"Cu(hfac)2*": [{"step": "Cu(hfac)2* → Cu(hfac)* + hfac*", "values": "as above"}, {"step": "Cu(hfac)2* + O* → Cu(CF3C(O)CC(CF3)O)(hfac)* + OH*", "rev-vdW-DF2": [-0.21, 0.78, 6.2, 7.3, 8.2], "r²SCAN+rVV10": [-0.43, 0.73, 6.7, 7.8, 8.6], "optB88-vdW": [-0.12, 0.82, 5.8, 7.0, 7.9], "RPBE": [0.36, 1.37, -0.1, 2.2, 3.8], "bonds_at_the_saddle": "C–H 1.42 Å, H–O 1.24 Å", "log10_prefactor": 14.2}, {"step": "Cu(hfac)2* + H* → Cu(hfac)* + Hhfac*", "rev-vdW-DF2": [0.15, 5.1, 6.6, 7.7], "r²SCAN+rVV10": [0.53, 1.07, 2.7, 4.6, 6.0], "optB88-vdW": [0.25, 0.87, 4.8, 6.3, 7.4], "RPBE": [-0.54, 0.67, 6.9, 8.1, 8.9], "bonds_at_the_saddle": "Cu–O 2.40 Å, O–H 1.35 Å", "log10_prefactor": 14.0}, {"step": "Cu(hfac)2* → Cu(hfac)2(g)", "rev-vdW-DF2": [1.65, 1.65, 0.3, 3.3, 5.3], "r²SCAN+rVV10": [2.08, 2.08, -4.2, -0.5, 2.1], "optB88-vdW": [2.04, 2.04, -3.8, -0.1, 2.4], "RPBE": [-0.42, 0.0, 13.0, 13.1, 13.1], "log10_prefactor": 17.8}], "H2O2*": [{"step": "H2O2* → 2 OH*", "values": "as above"}, {"step": "H2O2* → H2O2(g)", "rev-vdW-DF2": [0.38, 0.38, 11.4, 12.0, 12.3], "r²SCAN+rVV10": [0.54, 0.54, 9.8, 10.6, 11.2], "optB88-vdW": [0.42, 0.42, 11.1, 11.7, 12.1], "RPBE": [-0.07, 0.0, 13.0, 13.1, 13.1], "log10_prefactor": 15.3}, {"step": "hfac* + H2O2* → Hhfac* + OOH*", "rev-vdW-DF2": [0.0, 0.0, 11.3, 11.2, 11.0], "r²SCAN+rVV10": [0.17, 0.17, 9.7, 10.0, 10.3], "optB88-vdW": [0.0, 0.0, 11.5, 11.3, 11.2], "RPBE": [-0.14, 0.02, 10.9, 10.8, 10.7], "bonds_at_the_saddle": "O–H 1.39 Å, O–H 1.10 Å", "log10_prefactor": 11.2}], "hfac*": [{"step": "hfac* + H2O2* → Hhfac* + OOH*", "values": "as above"}, {"step": "hfac* + O* → CF3C(O)CC(CF3)O* + OH*", "values": "as above"}, {"step": "hfac* → CF2C(O)CHC(CF3)O* + F*", "rev-vdW-DF2": [0.14, 0.92, 3.3, 4.9, 6.0], "r²SCAN+rVV10": [-0.16, 0.85, 4.0, 5.5, 6.5], "optB88-vdW": [0.12, 0.87, 3.8, 5.3, 6.4], "RPBE": [0.69, 1.33, -1.2, 1.2, 2.9], "bonds_at_the_saddle": "C–F 1.93 Å", "log10_prefactor": 13.0}]}, "the_precursor_alone": {"about": "One dose and purge of the precursor on the clean face at 400 °C, in rev-vdW-DF2's simulation.", "gases_given_off_less_taken_up_per_nm2": {"Cu(hfac)2(g)": -2.0, "HF(g)": 1.2, "Hhfac(g)": 1.1, "C2H2(g)": 0.13, "H2(g)": 0.056, "C2H4(g)": 0.018}, "left_on_each_nm2": {"CF3C(O)CC(CF3)O*": 2.5, "F*": 0.67, "CCO*": 0.62}, "one_of_its_routes": "Cu(hfac)2(g) → Cu(s) + Hhfac(g) + CF3C(O)CC(CF3)O*", "steps": [{"step": "Cu(hfac)2(g) → Cu(hfac)2*", "values": "as above"}, {"step": "Cu(hfac)2* → Cu(hfac)* + hfac*", "values": "as above"}, {"step": "Cu(hfac)* → Cu* + hfac*", "values": "as above"}, {"step": "hfac* → CF3C(O)CC(CF3)O* + H*", "rev-vdW-DF2": [0.37, 1.15, 1.7, 3.6, 4.9], "r²SCAN+rVV10": [0.22, 1.15, 1.8, 3.6, 4.9], "optB88-vdW": [0.46, 1.26, 0.6, 2.6, 4.1], "RPBE": [0.62, 1.3, 0.2, 2.3, 3.8], "bonds_at_the_saddle": "C–H 1.70 Å", "log10_prefactor": 13.7}, {"step": "hfac* + H* → Hhfac*", "rev-vdW-DF2": [0.1, 0.88, 4.4, 6.0, 7.1], "r²SCAN+rVV10": [0.54, 1.17, 1.4, 3.5, 5.0], "optB88-vdW": [0.1, 0.91, 4.1, 5.8, 6.9], "RPBE": [-0.38, 0.68, 6.5, 7.8, 8.6], "bonds_at_the_saddle": "O–H 1.37 Å", "log10_prefactor": 13.7}, {"step": "Hhfac* → Hhfac(g)", "rev-vdW-DF2": [0.47, 0.47, 12.9, 13.1, 13.1], "r²SCAN+rVV10": [0.67, 0.67, 10.7, 11.8, 12.5], "optB88-vdW": [0.66, 0.66, 10.8, 11.9, 12.6], "RPBE": [-0.35, 0.0, 13.0, 13.1, 13.1], "log10_prefactor": 17.2}, {"step": "Cu* → Cu(s)", "values": "as above"}]}, "by_thermodynamics": {"about": "Each reactant's most favourable overall reaction by itself or with the film, whatever its rate, among the calculated solids and this network's gases, by rev-vdW-DF2's free energy at 300 °C.", "Cu(hfac)2": {"reaction": "Cu(hfac)2(g) → Cu(s) + 11/2 C(s) + 5/2 CF4(g) + 2 CO2(g) + 2 HF(g)", "electronic energy, and free energy at 200, 300 and 400 °C with each gas at 1 bar, in eV": {"rev-vdW-DF2": [-4.89, -8.8, -9.55, -10.29], "r²SCAN+rVV10": [-4.57, -8.49, -9.24, -9.98], "optB88-vdW": [-4.75, -8.67, -9.42, -10.16], "RPBE": [-5.14, -9.05, -9.8, -10.54]}, "agreement": "The functionals agree on the sign at 300 °C, where they differ by up to 0.56 eV, or 6% of its mean size."}, "H2O2": {"reaction": "2 Cu(s) + H2O2(g) → Cu2O(s) + H2O(g)", "electronic energy, and free energy at 200, 300 and 400 °C with each gas at 1 bar, in eV": {"rev-vdW-DF2": [-2.42, -2.42, -2.41, -2.4], "r²SCAN+rVV10": [-2.62, -2.61, -2.61, -2.6], "optB88-vdW": [-2.62, -2.61, -2.6, -2.6], "RPBE": [-2.12, -2.12, -2.11, -2.1]}, "agreement": "The functionals agree on the sign at 300 °C, where they differ by up to 0.50 eV, or 21% of its mean size."}}, "decomposition_in_the_gas": {"method": "Single points in Gaussian bases in our DFT code, on PBE0-D3(BJ) structures, for the single steps that a search with the learned potential OrbMol-v2 found likeliest. Saddles have transition-state theory's rates, and bonds that break without one a ceiling, from rejoining at every collision. The rates are for 10 Pa of the vapour in 100 Pa of N2, and are forward ones alone, so less is lost where the products rejoin. Surfaces, chains and routes of several steps aren't counted, and can be far faster. Against 5 measured rates of silanes' and aluminium alkyls' eliminations at high pressure, the rates were off by a mean factor of 18.1 in ωB97M-V, 19.8 in PBE0-D3(BJ) and 86.0 in r²SCAN-D4. As free-energy barriers, in ωB97M-V, 8 differences between them of over 0.2 eV (0.68 on average) were 29% off, and 100% had the right sign. So ωB97M-V missed our pass mark (tenfold, with differences under 50% off and 85% right in sign). No transition metal's rate was checked, nor the slowing at low pressure. These rates aren't in the simulation.", "Cu(hfac)2": {"fastest_at_400_°C": "Cu(hfac)2 → Cu(hfac) + hfac", "log10 of a ceiling on the calculated channels' forward rate per second at 200, 300 and 400 °C": {"ωB97M-V": [-12.0, -6.1, -2.0], "PBE0-D3(BJ)": [-12.3, -6.5, -2.4], "r²SCAN-D4": [-9.9, -5.6, -2.3], "ωB97M(2)": [-8.6, -3.4, 0.3]}}, "H2O2": {"fastest_at_400_°C": "H2O2 → 2 OH", "doubts": ["The total lacks H2O2 → H2 + O2, which has no rate but may be faster."], "log10 of a ceiling on the calculated channels' forward rate per second at 200, 300 and 400 °C": {"ωB97M-V": [-11.9, -8.1, -5.5], "PBE0-D3(BJ)": [-11.1, -7.5, -4.9], "r²SCAN-D4": [-10.5, -7.0, -4.5], "ωB97M(2)": [-12.1, -8.3, -5.6], "CCSD(T)": [-11.5, -7.8, -5.2]}}}}, "simulated_growth": {"about": "Simulated every 25 °C. Growth is the metal's atoms a nm² in the last cycle, and counts from 0.15. It's unlimited, as in chemical vapour deposition, if it's over 30 or if a dose of the precursor by itself still deposits over a quarter as much after 200 to 1,900 s of it, on the shared steps, which lack any traps or routes that this cycle's add. That deposit may then still be changing, by tenfold or more. What one reactant deposits otherwise is named at about that share, and etching is a net loss of the metal. Such rates assume an endless supply of gas. Self-limited growth needn't be saturated, since the cycle may clear the residues that stop a reactant by itself. A window is where growth is self-limited, the metal's share of the deposit is within 9 at.% of the film's, the precursor doesn't go on depositing with its residues, and no foreign solid is named. One is named only if it's favoured at the end of every dose (in unlimited growth, of the precursor's), among the elements and the incomplete set of compounds, nearly all binary, that were calculated. The face also has to hold over one atom a nm² of each of its foreign elements, even if only in whole ligands, so a solid may be favoured within a window too. Of several, the one that gains most for each of its atoms is named, though another may be more stable. Wherever growth passed those tests as self-limited, up to five cycles were also run with the precursor's dose 100 times as long, and likewise with that of any co-reactant with Al or Zn. The precursor's part of a deposit is its metal, and that co-reactant's is all the rest. Unless that part was then under 4.5 atoms a nm², or under 7.5 times the usual growth, whole runs followed with the dose 10 and 100 times as long, and one that swings gives its mean. A rise from one length to the next is steep if each usual dose's length adds over 0.15 atoms a nm², and over a quarter of the usual growth. Growth doesn't count as self-limited where that part passes 45 atoms a nm² (80 for the precursor on a metal, with a co-reactant of Si or B, or with one of Al or Zn where the precursor alone deposits under 0.15) with or after a steep rise, even if it then levels off. Where the hundredfold dose gave under 45, but over 13.5 and over 22.5 times the usual growth, a dose 1,000 times as long was run too, which counts only if its own rise is steep. All those runs start from the clean face, which a longer dose can poison sooner, so a rise can be missed. The amounts are given up to 400 °C, and not for the further runs. All four functionals put every checked deposition from a halide, a carbonyl or RuO4 too far uphill, by about half of its enthalpy's mean size, so a lack of growth, or etching, may be false even where they agree.", "doubt": "As the precursor lands, a ligand already lets go of much of its hold on the metal, so its binding includes that, and its first barriers aren't those of the whole molecule. Whether a search finds such a form is partly chance, and can make similar precursors' binding differ by over 2 eV. The precursor's carbon has no sink in the model's main runs, so any that stays shuts the face, and limits the growth by assumption. A lack of deposition by the precursor alone, or a window's upper end, is therefore no sign that it's stable. In the other limit, if its carbon can also become graphite with no barrier, which may be too easy, the precursor alone still stops up to 650 °C in rev-vdW-DF2. Other residues, or fragments that don't reach bare C, can still shut the face, so that is no sign of stability either. Near or below the simulated amounts of O*, DFT's layers rebuild the face or react, so their saturation is unsure, and a real face may go on reacting. Whether rev-vdW-DF2 has a window rests on which adsorbates are assumed to crowd each other.", "rev-vdW-DF2": {"outcomes": {"50 to 175 °C": "no growth of Cu, with solid C favoured", "200 to 225 °C": "self-limited growth, with solid Cu2O favoured", "250 to 650 °C": "self-limited growth"}, "°C": [100, 150, 200, 250, 300, 350, 400], "Cu in a cycle": [0, 0, 0.45, 1.2, 1.1, 1.1, 0.9], "Cu from the precursor alone, with no sink for its carbon": [0, 0, 0, 0, 0, 0, 0], "Cu from the precursor alone, if its residues can form solids, and its carbon graphite, with no barrier": [0, 0, 0, 0, 0, 0, 0], "C left in broken ligands by its first dose": [3.1, 10, 14, 14, 14, 14, 14], "at_175_°C_where_the_cycles_give_no_growth": {"left_on_each_nm2": {"O*": 8.4, "CF3C(O)O*": 5.2, "F*": 0.14}, "most_limiting_step": "CF2C(O)O* → CFC(O)O* + F*, in the dose and purge of H2O2. Its barrier on the bare face is 0.70 eV. Made ten times faster both ways, it raises the growth a few cycles later from 0.0075 to 0.013, the most of 26 tried that pile up no residue. Over the last 20 of 200 more cycles the mean growth is 0.1 with that haste, and 6.9e-05 without."}}, "r²SCAN+rVV10": {"outcomes": {"50 to 200 °C": "no growth of Cu, with solid C favoured", "225 °C": "self-limited growth, with solid C favoured", "250 to 275 °C": "self-limited growth, with solid CuO favoured", "300 to 650 °C": "self-limited growth"}, "°C": [100, 150, 200, 250, 300, 350, 400], "Cu in a cycle": [0, 0.0072, 0.011, 0.27, 0.4, 0.61, 0.8], "Cu from the precursor alone, with no sink for its carbon": [0, 0, 0, 0, 0, 0, 0], "Cu from the precursor alone, if its residues can form solids, and its carbon graphite, with no barrier": [0, 0, 0, 0, 0, 0, 0], "C left in broken ligands by its first dose": [3.9, 11, 14, 14, 12, 11, 10], "at_200_°C_where_the_cycles_give_no_growth": {"left_on_each_nm2": {"O*": 8.9, "CF3C(O)O*": 4.0, "F*": 2.0}, "most_limiting_step": "OH* + F* → HF* + O*, in the dose and purge of H2O2. Its barrier on the bare face is 1.12 eV. Made ten times faster both ways, it raises the growth a few cycles later from 0.011 to 0.025, the most of 27 tried that pile up no residue. Over the last 20 of 200 more cycles the mean growth is 0.039 with that haste, and 0.011 without."}}, "optB88-vdW": {"outcomes": {"50 to 150 °C": "no growth of Cu, with solid C favoured", "175 °C": "self-limited growth, with solid C favoured", "200 to 250 °C": "self-limited growth, with solid Cu2O favoured", "275 to 650 °C": "self-limited growth"}, "°C": [100, 150, 200, 250, 300, 350, 400], "Cu in a cycle": [0, 0, 0.94, 1.2, 1.2, 1.1, 0.97], "Cu from the precursor alone, with no sink for its carbon": [0, 0, 0, 0, 0, 0, 0], "Cu from the precursor alone, if its residues can form solids, and its carbon graphite, with no barrier": [0, 0, 0, 0, 0, 0, 0], "C left in broken ligands by its first dose": [0.4, 4.8, 12, 14, 14, 14, 13], "at_150_°C_where_the_cycles_give_no_growth": {"left_on_each_nm2": {"O*": 8.9, "CF3C(O)O*": 5.3}, "most_limiting_step": "The face is still slowly filling with F and O, of which the doses remove less than they bring."}}, "RPBE": {"outcomes": {"50 to 100 °C": "no growth of Cu", "125 to 375 °C": "no growth of Cu, with solid Cu2O favoured", "400 to 650 °C": "no growth of Cu"}, "°C": [100, 150, 200, 250, 300, 350, 400], "Cu in a cycle": [0, 0, 0, 0, 0, 0, 0], "Cu from the precursor alone, with no sink for its carbon": [0, 0, 0, 0, 0, 0, 0], "Cu from the precursor alone, if its residues can form solids, and its carbon graphite, with no barrier": [0, 0, 0, 0, 0, 0, 0], "C left in broken ligands by its first dose": [0, 0, 0, 0, 0, 0, 0], "at_400_°C_where_the_cycles_give_no_growth": {"left_on_each_nm2": {"O*": 6.7}, "most_limiting_step": "Cu(hfac)2* → Cu(hfac)* + hfac*, in the dose and purge of Cu(hfac)2. Its barrier on the bare face is 0.04 eV. Made ten times faster both ways, it raises the growth a few cycles later from 0.00023 to 0.0011, the most of 46 tried that pile up no residue. Over the last 20 of 200 more cycles the mean growth is 0.0011 with that haste, and 0.00023 without."}}, "rev-vdW-DF2, if every adsorbate crowds every other": {"50 to 225 °C": "no growth of Cu, with solid C favoured", "250 to 375 °C": "no growth of Cu, with solid CuO favoured", "400 to 425 °C": "no growth of Cu, with solid Cu2O favoured", "450 to 650 °C": "self-limited growth"}}, "one_simulated_cycle": {"about": "Cycle 3 of rev-vdW-DF2's simulation at 325 °C, on each nm². Only the largest amounts are given.", "doses": [{"dose": "Cu(hfac)2", "gases_given_off_less_taken_up": {"CO2(g)": 2.3, "HF(g)": 1.7, "Cu(hfac)2(g)": -1.1, "H2O(g)": 0.12, "CO(g)": 0.092, "C2H2(g)": 0.019}, "left_after_its_purge": {"F*": 4.1, "O*": 3.0, "CF3C(O)O*": 0.89, "CF3C(O)CCO*": 0.86, "CF3C(O)CC(CF3)O*": 0.34, "CCO*": 0.32}}, {"dose": "H2O2", "gases_given_off_less_taken_up": {"H2O2(g)": -12, "HF(g)": 12, "CO2(g)": 8.3, "H2O(g)": 6.1, "CO(g)": 0.41, "O2(g)": 0.1}, "left_after_its_purge": {"O*": 8.8}}]}, "simulated_window_up_to_400_°C": {"rev-vdW-DF2": "250 to 400 °C", "r²SCAN+rVV10": "300 to 400 °C", "optB88-vdW": "275 to 400 °C", "RPBE": "none", "agreement": "The functionals disagree on whether there is one.", "rev-vdW-DF2, if every adsorbate crowds every other": "none", "what the precursor's own deposition leaves of each window if its carbon can also become graphite with no barrier": {"rev-vdW-DF2": "250 to 400 °C", "r²SCAN+rVV10": "300 to 400 °C", "optB88-vdW": "275 to 400 °C"}, "caveat": "Within rev-vdW-DF2's window, a long dose of the precursor by itself favours solid C. It might go on decomposing on that solid, which the model can't show, so a real window may end far lower.", "solids_within_a_cycle": "At 325 °C rev-vdW-DF2 favours solid C after Cu(hfac)2, by 2.03 eV an atom; and CuO after H2O2, by 0.27 eV an atom. The model keeps such atoms on top, for another dose to remove, so a real film may be less pure, or that solid.", "self-limited growth, without the window's other conditions": {"rev-vdW-DF2": "200 to 400 °C", "r²SCAN+rVV10": "225 to 400 °C", "optB88-vdW": "175 to 400 °C", "RPBE": "none"}}}